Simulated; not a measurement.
{"formula": "Ti5SiSb3", "space_group": "P6_3/mcm", "property": "Mössbauer parameters", "of": {"nucleus": "121Sb"}, "method": {"name": "r²SCAN", "program": "dft", "known_error": "In our tests its isomer shifts missed 16 measured ones by 0.5 mm/s on average, and its quadrupole couplings missed 83 measured ones of various elements, three of them Sb's, by 10% in the median."}, "notes": ["The parameters are for atoms at rest. Velocities are for the γ ray of 37.13 keV. The coupling is eQVzz, for the ground level's tabulated quadrupole moment Q of −543 mb (Stone, IAEA, INDC(NDS)-0833, 2021).", "The isomer shift is against InSb, from the density at the nucleus by a straight line that is fitted to the measured shifts of 16 sites. In our tests that line put InSb itself at +0.47 mm/s, and not at zero. How well it ranks similar crystals hasn't been tested.", "Spin–orbit coupling is left out, which can move the gradients at and beside Sb. In our tests it moved some heavy elements' by next to nothing, and Bi's in Bi₂Se₃ by over half."], "structure": {"cell": {"a": 8.185, "c": 5.476}, "sites": [["Ti", "4d", "1/3", "2/3", 0], ["Ti", "6g", 0.2606, 0, 0.25], ["Si", "2b", 0, 0, 0], ["Sb", "6g", 0.6057, 0, 0.25]], "relaxed_in": "r²SCAN", "starting_structure": "a guess, made by putting other elements into another crystal's structure, and relaxing or resizing it with learned potentials"}, "values": {"sites": {"Sb": {"isomer_shift_mm_per_s": 1.81, "quadrupole_coupling_mm_per_s": 4.52, "Vzz_1e21_V_per_m2": -10.3, "asymmetry": 0.66, "Vzz_axis": "at right angles to c"}}}, "ground_state": {"method": "r²SCAN", "program": "dft", "energy_above_hull_meV_per_atom": 13, "magnetic_order": "none"}, "notes_on_the_results": {"notes": ["By Löwdin's projections, Sb's valence shell holds 1.53 s and 3.73 p electrons, of which the p orbital along the axis of Vzz holds 1.32 electrons, and the two across it 1.20 each on average. These counts move charge from anions to cations, so they compare only between sites with like neighbours, and to about 0.03 electron. In our tests an imbalance of under 0.2 electron followed the gradient poorly. In a few test crystals an s electron was worth about −19 mm/s of shift, and a p electron +1."]}, "run_times": {"this_property": ["r²SCAN single point with electric field gradients (18 atoms, 768 k-points): 19 s on 16 vCPUs (AMD EPYC).", "r²SCAN single point with electric field gradients (18 atoms, 324 k-points): 29 s on 4 vCPUs (Intel Xeon).", "r²SCAN single point (18 atoms, 324 k-points): 39 s on 4 vCPUs (Intel Xeon).", "Together these used 9.6 vCPU-minutes."]}}